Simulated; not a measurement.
{"series": "Pairs of Te on a site of As with a defect on a site of Ga in zinc-blende GaAs, at the charge -1", "what_changes": "the partner", "about": "These values are gathered from the members' own records, and the series may have further members that aren't given here. A pair of members is compared in the methods that have both. The methods disagree on it if two put it in opposite orders, each by more than any stated margin, and it's otherwise too close to tell if one is within that margin. Signs are counted likewise. A percentage is null where the mean size is within the margin. Agreement between methods doesn't show that they're right.", "quantities": [{"quantity": "the relaxation volume with the Fermi level tied to the valence band's edge, in Å³", "methods_and_checks": ["Plane-wave PAW DFT, from supercells' stresses, with each method on its own lattice. Against measurements, and as a share of their mean size, HSE06 missed the volumes of 12 dopants in Si, Ge, GaAs and diamond by 20% on average, the pressure shifts of 16 levels in Si, Ge, GaAs and InP by 19%, and the traceless dipoles of 6 defects in Si and diamond by 26%, with every clear sign right. Most of those levels' shifts are largely the band's own. No other host was checked, and so no oxide or nitride."], "members": [{"member": "Cu on a site of Ga", "HSE06": 6.8, "DD-r²SCAN": 6.6, "r²SCAN": 6.3}, {"member": "a vacancy of Ga", "HSE06": -3.8, "DD-r²SCAN": -3.1, "r²SCAN": -4.4}], "agreement": {"margin": 0.7, "all methods": {"on_each_member's_sign": {"agree": 2, "disagree": 0}, "on_each_pair's_order": {"agree": 1, "disagree": 0}}, "DD-r²SCAN against HSE06": {"on_each_member's_sign": {"agree": 2, "disagree": 0}, "on_each_pair's_order": {"agree": 1, "disagree": 0}, "mean_difference": 0.25, "mean_absolute_difference_as_percent_of_the_mean_size": 8.5, "mean_absolute_difference_in_changes_between_members_as_percent_of_their_mean_size": 8.5}, "r²SCAN against HSE06": {"on_each_member's_sign": {"agree": 2, "disagree": 0}, "on_each_pair's_order": {"agree": 1, "disagree": 0}, "mean_difference": -0.55, "mean_absolute_difference_as_percent_of_the_mean_size": 10.4, "mean_absolute_difference_in_changes_between_members_as_percent_of_their_mean_size": 0.9}}}]}